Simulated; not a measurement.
{"formula": "TlF3", "space_group": "Pnma", "property": "Raman spectrum", "method": {"name": "harmonic modes at Γ, from force constants, Born charges and Raman tensors by perturbation theory in r²SCAN, with Placzek's formula for a powder's areas at 532 nm and 300 K, off resonance", "program": "Our DFT code, with our own scripts for the modes, their symmetries and their areas", "known_error": "In our tests on 40 insulators, half of 110 measured Raman lines were met within 1.4%, and nine in ten within 7%; the line of largest area was the one that is measured strongest in 8 of 10 crystals (whose spectra we took from memory), and no efficiency was set against a measured one."}, "notes": ["Strongest means of largest area. Widths aren't calculated, and a narrow line may stand taller.", "Only a few kinds of bond are examined in naming a mode's motion, so it may also stretch others.", "The vibrations are calculated without spin–orbit coupling, which can shift them with such heavy atoms.", "The remaining notes are on the crystal's structure and ground state.", "The gap of a halide in r²SCAN is typically 25 to 35% too narrow, by our tests."], "caution": "Some of these results are doubtful; see the notes after them.", "values": {"lines_allowed_by_symmetry": 24, "strongest_line_cm-1": 286, "strongest_line_percent_of_area": 26, "strongest_line_efficiency_1e-9_per_cm_per_sr": 200, "total_efficiency_1e-9_per_cm_per_sr": 760, "lines": [{"frequency_cm-1": 63, "symmetry": "B2g", "area_percent_of_strongest": 5, "kinetic_energy_and_motion": "Tl 96%"}, {"frequency_cm-1": 73, "symmetry": "Ag", "area_percent_of_strongest": 5, "kinetic_energy_and_motion": "Tl 89%"}, {"frequency_cm-1": 76, "symmetry": "B3g", "area_percent_of_strongest": 2, "kinetic_energy_and_motion": "Tl 86%"}, {"frequency_cm-1": 102, "symmetry": "Ag", "area_percent_of_strongest": 19, "kinetic_energy_and_motion": "Tl 91%"}, {"frequency_cm-1": 110, "symmetry": "B1g", "area_percent_of_strongest": 1, "kinetic_energy_and_motion": "F 63%, Tl 37%"}, {"frequency_cm-1": 115, "symmetry": "B1g", "area_percent_of_strongest": "<1", "kinetic_energy_and_motion": "F 57%, Tl 43%"}, {"frequency_cm-1": 129, "symmetry": "B3g", "area_percent_of_strongest": 3, "kinetic_energy_and_motion": "F 90%"}, {"frequency_cm-1": 135, "symmetry": "B2g", "area_percent_of_strongest": 4, "kinetic_energy_and_motion": "F 59%, Tl 41%"}, {"frequency_cm-1": 156, "symmetry": "Ag", "area_percent_of_strongest": 66, "kinetic_energy_and_motion": "F 97%"}, {"frequency_cm-1": 201, "symmetry": "B1g", "area_percent_of_strongest": "<1", "kinetic_energy_and_motion": "F 96%"}, {"frequency_cm-1": 203, "symmetry": "B2g", "area_percent_of_strongest": "<1", "kinetic_energy_and_motion": "Tl 51%, F 49%"}, {"frequency_cm-1": 232, "symmetry": "Ag", "area_percent_of_strongest": 29, "kinetic_energy_and_motion": "F 92%"}, {"frequency_cm-1": 232, "symmetry": "B3g", "area_percent_of_strongest": 13, "kinetic_energy_and_motion": "F 98%"}, {"frequency_cm-1": 262, "symmetry": "B3g", "area_percent_of_strongest": 11, "kinetic_energy_and_motion": "F 100%"}, {"frequency_cm-1": 284, "symmetry": "B2g", "area_percent_of_strongest": 3, "kinetic_energy_and_motion": "F 94%"}, {"frequency_cm-1": 286, "symmetry": "Ag", "area_percent_of_strongest": 100, "kinetic_energy_and_motion": "F 99%; stretches Tl–F"}, {"frequency_cm-1": 290, "symmetry": "B1g", "area_percent_of_strongest": 12, "kinetic_energy_and_motion": "F 100%; stretches Tl–F"}, {"frequency_cm-1": 325, "symmetry": "B1g", "area_percent_of_strongest": "<1", "kinetic_energy_and_motion": "F 84%, Tl 16%; stretches Tl–F"}, {"frequency_cm-1": 339, "symmetry": "B2g", "area_percent_of_strongest": "<1", "kinetic_energy_and_motion": "F 98%; stretches Tl–F"}, {"frequency_cm-1": 378, "symmetry": "B3g", "area_percent_of_strongest": "<1", "kinetic_energy_and_motion": "F 99%; stretches Tl–F"}, {"frequency_cm-1": 387, "symmetry": "Ag", "area_percent_of_strongest": 87, "kinetic_energy_and_motion": "F 96%; stretches Tl–F"}, {"frequency_cm-1": 394, "symmetry": "B2g", "area_percent_of_strongest": "<1", "kinetic_energy_and_motion": "F 97%; stretches Tl–F"}, {"frequency_cm-1": 433, "symmetry": "Ag", "area_percent_of_strongest": 17, "kinetic_energy_and_motion": "F 95%; stretches Tl–F"}, {"frequency_cm-1": 505, "symmetry": "B2g", "area_percent_of_strongest": "<1", "kinetic_energy_and_motion": "F 98%; stretches Tl–F"}], "optical_modes_by_where_symmetry_allows_them": {"Raman": "7Ag + 5B1g + 7B2g + 5B3g", "infrared": "6B1u + 4B2u + 6B3u", "neither Raman nor infrared": "5Au"}, "mean_electronic_permittivity": 3.46}, "structure": {"cell": {"a": 5.908, "b": 7.023, "c": 4.828}, "sites": [["Tl", "4c", 0.1296, 0.25, 0.04], ["F", "4c", 0.464, 0.25, 0.8682], ["F", "8d", 0.1627, 0.5675, 0.8405]], "relaxed_in": "r²SCAN", "starting_structure": "a measured one from the Crystallography Open Database"}, "ground_state": {"method": "r²SCAN", "program": "our DFT code", "energy_above_hull_meV_per_atom": 0, "magnetic_order": "none"}, "notes_on_the_results": {"notes": ["The line at 387 cm⁻¹ is 87% as strong as the strongest, so a small error could make them change places.", "In the vibration at 286 cm⁻¹, with the largest move of an atom taken as 0.1 Å, the first-order changes of length include −0.07 to +0.10 Å for Tl–F (2.14 to 2.44 Å long, and changing most at 2.14).", "For the three strongest lines, the sites with at least 15% of the kinetic energy are: F2 (60%) and F1 (40%) in the Ag line at 286 cm⁻¹; F2 (90%) in the Ag line at 387 cm⁻¹; F2 (81%) and F1 (15%) in the Ag line at 156 cm⁻¹. An element's sites are numbered in the structure's order.", "With a least direct gap of only 2.03 eV in r²SCAN, the Raman strengths are rough, and in our test a gap of 1.2 eV gave ZnO the wrong strongest line. They grow fast as a gap narrows, so any error in the gap shows in them, and a laser of 2.33 eV that is near the real gap, or above it, gives other strengths, by resonance.", "A separate calculation of its harmonic spectrum, by frozen waves, found no imaginary mode at its own wavevectors.", "The remaining notes are on the crystal's structure and ground state.", "Only estimates put some other structures of this formula higher, so one may still be lower. They rest partly on a stored DFT result in VASP's r²SCAN, shifted by a fit to the scale of our DFT code's r²SCAN, and partly on a structure that a learned potential relaxed, and DFT didn't."]}, "run_times": {"this_property": ["Our DFT code, r²SCAN DFPT Γ-point phonons, permittivity and Born charges with their ground state (16 atoms, 72 k-points, further k-points of its own for the field's response): 61 s on 16 vCPUs (Intel Xeon).", "Our DFT code, r²SCAN DFPT Raman tensors and χ⁽²⁾ with their ground state (16 atoms, 80 k-points, 210-point k-mesh for the density and further k-points of its own for the field's response): 2.9 min on 16 vCPUs (Intel Xeon).", "Together these used 62 vCPU-minutes."]}}